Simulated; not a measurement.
{"formula": "Sr5Cr3O12F", "space_group": "P6_3", "property": "band gap", "method": {"name": "HSE06, without phonons or spin–orbit coupling", "program": "dft", "known_error": "In our tests on 44 magnetic insulators of 3d metals, HSE06 missed the measured gap, mostly an edge of absorption, by 0.7 eV on average, and was usually too wide."}, "notes": ["The least direct gap is taken within one spin.", "HSE06's band edges were sought on its k-mesh, at points where the ground state's bands lie at or near their edges, and where its own levels pointed to a narrower gap. So a place that symmetry doesn't fix is usually taken from those bands, and is only rough.", "HSE06 can hold up moments and open a false gap in a compound that is really a metal, as many with one d electron or a mixed valence are.", "Coordinates of k are in the reciprocal axes of the conventional cell.", "The remaining notes are on the crystal's structure and ground state.", "r²SCAN+U can choose the wrong magnetic order, or give one to a crystal that really has none.", "With a U, an order of the d orbitals can distort a crystal far more than it really does."], "caution": "The crystal's structure or ground state is in some doubt; see the notes after the results.", "structure": {"cell": {"a": 9.953, "c": 7.435}, "sites": [["Sr", "2b", "1/3", "2/3", 0], ["Sr", "2b", "1/3", "2/3", 0.5], ["Sr", "6c", 0.0095, 0.2496, 0.2525], ["Cr", "6c", 0.0303, 0.3993, 0.7533], ["O", "6c", 0.0859, 0.3355, 0.5723], ["O", "6c", 0.0965, 0.3513, 0.9376], ["O", "6c", 0.1277, 0.5967, 0.7479], ["O", "6c", 0.1663, 0.6869, 0.2521], ["F", "2a", 0, 0, 0.2683]], "relaxed_in": "r²SCAN+U (U = 1 eV on Cr)", "starting_structure": "a calculated one from the Materials Project"}, "values": {"band_gap_eV": 2.3, "gap_type": "indirect", "valence_top_at": "K", "conduction_bottom_at": "Γ", "least_direct_gap_eV": 2.37, "least_direct_gap_at": "near k = (0.2, 0, 0)", "sizes_of_the_largest_moments_within_atomic_spheres_μB": {"Cr": 0.77}}, "ground_state": {"method": "r²SCAN+U", "program": "dft", "energy_above_hull_meV_per_atom": 0, "band_gap_eV": 0.56, "magnetic_order": "ferromagnetic", "kind_of_order_is_decided_in_this_method": false}, "notes_on_the_results": {"notes": ["Both edges belong to the majority spin.", "The remaining notes are on the crystal's structure and ground state.", "The crystal's relaxation moved far from the starting structure.", "The crystal's relaxation began in space group P6_3/m with 42 atoms in the primitive cell, and didn't keep that symmetry.", "The magnetic order is undecided, since the lowest states are too close to rank with confidence.", "The gap depends on the order: in r²SCAN+U and on the same k-points, another state, with opposed spins and no net moment, has a gap that is 0.11 eV wider."]}, "run_times": {"this_property": ["HSE06 single point with band energies (42 atoms, 20 k-points, bands at 9 k-points, spin-polarised): 4.1 min on 32 vCPUs (AMD EPYC)."]}}